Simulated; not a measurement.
{"formula": "NiGa", "space_group": "Pm-3m", "property": "a structure, formation energy and energy above competing phases from up to four learned potentials", "method": {"name": "a look by learned potentials, starting from the crystal as relaxed in r²SCAN", "program": "UPET 0.3.1; MACE 0.3.16; ASE 3.30", "run_in": "the learned potential PET-OMATPES", "as_run": ["Learned potentials relaxed the crystal again, with its symmetry kept, so the structure and all values here come from their relaxations and not from DFT's. They give no moments and no gap. This is PET-OMATPES's structure."], "in_general": "Up to four learned potentials, and not DFT, relax the crystal, its elements and its likeliest competing phases: PET-MAD 1.6 and PET-OMATPES, which learned r²SCAN, and PET-OMat and MACE-MPA-0, which learned PBE. The first that suits it gives the values. None has dispersion or tells magnetic orders apart. For nine in ten dense, nonmagnetic crystals, volume was within 1% of r²SCAN's, and energy above competing phases within 25 meV per atom. ASE relaxes each structure, and our own scripts compare their energies. A gas is taken as a solid, with a fixed correction to r²SCAN's gas in the potentials that learned that functional."}, "notes": ["potential | learned from | space group | volume (Å³ per atom) | formation energy (eV per atom) | height above the lowest mixture (meV per atom) | height above the formula's lowest other listed structure (meV per atom)", "Fixed settings of the potentials' relaxations of a crystal and its competing phases, unless a run says otherwise: BFGS moves the atoms and the cell together, in steps of up to 0.15 Å, until the forces are under 0.003 eV/Å or ten energies in a row lie within 0.04 meV per atom. It stops after 300 steps, or fewer in a cell of over 20 atoms, and has then settled only if its energy moved by under 2 meV per atom in the last fifth of those steps."], "values": {"volume_in_a_learned_potential_at_its_own_relaxed_structure_in_Å³_per_atom": 11.91, "formation_energy_in_a_learned_potential_at_its_own_relaxed_structures_in_eV_per_atom": -0.362, "energy_above_competing_phases_in_a_learned_potential_at_its_own_relaxed_structures_in_meV_per_atom": 33}, "structure": {"cell": {"a": 2.878}, "sites": [["Ni", "1a", 0, 0, 0], ["Ga", "1b", 0.5, 0.5, 0.5]], "relaxed_in": "r²SCAN", "starting_structure": "a measured one from the Crystallography Open Database"}, "notes_on_the_results": {"notes": ["Learned potentials relaxed the crystal again, with its symmetry kept, so the structure and all values here come from their relaxations and not from DFT's. They give no moments and no gap. This is PET-OMATPES's structure.", "Relaxed NiGa: space group Pm-3m, 2 atoms in the primitive cell, 11.91 Å³ per atom, 8.95 g/cm³", "{\"group\": \"Pm-3m\", \"cell\": {\"a\": 2.878}, \"sites\": [[\"Ni\", \"1a\", 0, 0, 0], [\"Ga\", \"1b\", 0.5, 0.5, 0.5]]}", "Neighbours: Ni has 8 Ga at 2.49 Å and 6 Ni at 2.88 Å. Ga has 8 Ni at 2.49 Å and 6 Ga at 2.88 Å.", "PET-OMATPES | r²SCAN | Pm-3m | 11.91 | −0.362 | 30 | 33", "PET-OMat | PBE | Pm-3m | 12.35 | −0.353 | 38 | 43", "MACE-MPA-0 | PBE | Pm-3m | 12.42 | −0.368 | 38 | 51", "Each potential's energies are on its own scale. It relaxed the elements too, and the listed phases that were likeliest to compete: 10 compounds of other formulas and 3 other structures of this formula. In PET-OMATPES the energy above these competing phases is 33 meV per atom, which is the height above the lowest other listed structure.", "PET-MAD is left out, since it learned from calculations without spin. Given the above, the following numbers count as no result, and can be far off. PET-MAD, which took no step, gave a volume of 11.92 Å³ per atom, a formation energy of −0.423 eV per atom, a height of 37 meV per atom above the lowest mixture and a height of 27 meV per atom above the formula's lowest other listed structure.", "In PET-OMATPES, PET-OMat and MACE-MPA-0, the lowest mixture is 69% Ni₆Ga₅ (structure by analogy, space group C2/m) and 31% Ni₂Ga₃ (from the Materials Project, space group P-3m1), by atoms. In PET-MAD, it is 56% Ni₂Ga₃ (from the Materials Project, space group P-3m1) and 44% Ni₅Ga₃ (from the Materials Project, space group Cmmm), by atoms. In each potential, the formula's lowest other listed structure is NiGa (structure by analogy, space group P2_13).", "Relaxing the crystal took 3 steps in PET-OMATPES (from PET-OMat's result), 3 steps in PET-OMat and 3 steps in MACE-MPA-0."]}, "run_times": {"this_calculation": ["The learned potentials MACE-MPA-0, PET-MAD, PET-OMat and PET-OMATPES, relaxation in each, 18 runs: from 19 s (4 atoms) to 57 s (24 atoms) on 4 vCPUs, summing to 10 min."]}}